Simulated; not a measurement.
{"material": "amorphous Si₅₅B₂₉H₁₁C₅ at 2.268 g/cm³", "nominal_atomic_percent": {"B": 29.0, "C": 5.0, "H": 11.0, "Si": 55.0}, "how_its_cells_were_made": "Learned potentials (NEPs) cooled 6 melts of about 109 atoms (starting temperature 2400 to 2500 K) at 5.2 to 5.5 K/ps, at the stated density. Of several coolings of each, the amorphous one of lowest energy was annealed by the learned potential PET-MAD. The amorphous ones were 6 from NEP89. VASP, in r²SCAN+rVV10 without spin, then relaxed each glass's atoms at 0 K. Springs hindered gas molecules from forming while it was hot. The density is an input. So fast a quench leaves far more dangling bonds than a real film has, and the composition may really crystallise or unmix.", "cell": "Number 3 of 6. One cell's values scatter about the glass's.", "atoms_in_the_cell": {"B": 32, "C": 5, "H": 12, "Si": 60}, "structure": {"method": "A learned potential's quench, last relaxed in r²SCAN+rVV10 by our DFT code.", "cubic_cell_side_angstrom": 11.548, "positions_angstrom": {"B": [[10.61, 3.86, 0.67], [2.18, 7.67, 1.75], [0.74, 3.49, 0.62], [7.64, 10.19, 2.97], [1.8, 4.79, 1.08], [11.36, 3.55, 10.66], [11.34, 11.49, 0.14], [10.27, 1.64, 7.39], [2.45, 7.6, 11.37], [0.89, 1.12, 1.01], [1.27, 6.57, 0.61], [7.14, 10.56, 4.54], [5.51, 4.52, 8.74], [8.28, 10.56, 1.39], [3.88, 7.73, 2.45], [9.81, 3.07, 11.0], [4.36, 6.01, 2.78], [6.52, 3.34, 8.01], [10.19, 5.42, 1.04], [5.61, 5.57, 3.86], [11.17, 0.23, 1.85], [2.74, 6.6, 3.2], [5.85, 10.64, 3.38], [10.56, 10.94, 5.07], [9.72, 11.35, 0.94], [5.56, 2.84, 6.24], [1.39, 6.05, 2.26], [4.88, 3.36, 7.68], [7.77, 5.81, 11.51], [7.11, 5.01, 8.16], [2.78, 4.95, 2.58], [3.57, 8.39, 0.83]], "C": [[6.1, 1.48, 5.74], [6.25, 0.2, 8.59], [8.77, 0.99, 7.28], [10.17, 9.92, 6.27], [7.06, 10.23, 6.07]], "H": [[9.16, 6.45, 6.85], [5.98, 5.65, 8.11], [0.35, 10.5, 11.3], [0.45, 10.96, 8.63], [9.86, 8.93, 5.89], [5.2, 4.74, 9.87], [8.94, 5.66, 0.58], [1.48, 8.63, 2.13], [8.19, 5.25, 2.44], [10.99, 9.73, 6.98], [7.16, 4.82, 0.27], [10.3, 2.84, 7.55]], "Si": [[5.79, 11.49, 6.83], [0.9, 1.8, 10.57], [3.58, 10.65, 7.0], [5.68, 1.07, 3.94], [0.5, 2.99, 4.4], [3.92, 4.62, 0.85], [9.95, 7.64, 9.66], [2.35, 0.76, 5.92], [7.24, 4.5, 3.3], [3.07, 2.39, 7.51], [6.87, 6.92, 4.73], [10.37, 8.31, 2.45], [10.7, 4.84, 4.79], [8.86, 9.73, 9.4], [4.22, 2.29, 0.17], [2.44, 5.63, 10.78], [8.59, 3.9, 5.11], [1.76, 4.35, 7.44], [9.22, 1.32, 2.26], [2.1, 7.33, 4.97], [6.36, 8.5, 6.36], [6.13, 10.99, 1.37], [11.29, 0.72, 8.88], [4.33, 9.29, 3.71], [10.97, 6.09, 2.85], [3.98, 10.35, 0.46], [8.65, 10.63, 7.15], [8.27, 1.99, 10.58], [5.93, 10.26, 9.55], [3.37, 1.34, 3.74], [1.9, 9.38, 3.75], [9.64, 0.11, 10.42], [6.35, 8.04, 8.71], [3.07, 1.52, 9.76], [7.04, 2.37, 2.47], [8.05, 8.19, 2.97], [3.4, 10.62, 9.49], [8.93, 0.11, 4.17], [3.85, 8.57, 6.02], [10.88, 7.23, 0.3], [7.95, 5.66, 6.45], [11.52, 1.07, 5.77], [7.17, 7.49, 0.86], [7.42, 1.62, 8.5], [0.35, 7.06, 8.51], [6.41, 1.62, 0.43], [11.37, 10.37, 3.33], [2.28, 8.32, 9.46], [4.94, 6.89, 0.88], [8.02, 1.66, 5.7], [11.31, 2.48, 2.22], [7.94, 6.27, 9.56], [7.37, 9.54, 11.29], [0.74, 4.87, 9.44], [0.57, 6.06, 6.29], [3.88, 5.28, 7.38], [2.84, 0.76, 1.49], [4.66, 4.41, 5.27], [2.76, 3.57, 4.04], [4.13, 7.45, 8.18]]}}, "density": {"method": "It's an input.", "g_per_cm3": 2.27}, "pressure": {"method": "The static pressure at that density, in r²SCAN+rVV10 by our DFT code.", "known_error": "It was within 1.5 GPa of VASP's in 19 films. It depends on the quench, and isn't a prediction of a deposited film's stress.", "gpa": -1.1}, "thermal_conductivity": {"method": "Calculated by the harmonic theory of Allen and Feldman, in r²SCAN+rVV10 without spin, by our plane-wave PAW DFT code. That relaxed the cell's atoms again at its volume, to 0.003 eV/Å, and found its force constants by perturbation theory, at 500 eV and the k-point (¼, ¼, ¼). They were interpolated to 4×4×4 wavevectors. The long-ranged forces of the Born charges are left out in this cell, where the filled and empty levels at that k-point, which may be a defect's, lie within 0.5 eV, and the levels there are smeared by 0.05 eV. A mode's diffusivity sums its couplings to the others by the heat flux, and we gave that sum's delta function a Gaussian's standard deviation of 1.3 meV, which is four spacings of the lower half of the modes. The modes have Bose–Einstein statistics, and the structure is frozen at every temperature. Anharmonicity, the long free paths of sound waves, any electrons' heat and a film's interfaces are left out.", "known_error": "It failed its check, and can read far too low. For 17 films of silicon nitride, silicon and carbon at room temperature, it gave a median 0.7 of the measured value, and 0.4 to 1.0 for eight in ten. It told them apart no better than one constant does. Hydrogenated silicon came out at a third of the measured value, and a bulk diamond-like carbon at under a tenth. Three carbon films read 0.8 to 1.5 at room temperature, and 0.4 to 0.9 at 100 K.", "cautions": ["Some of these results are doubtful; see the notes after them."], "at_300_k_w_per_m_k": 0.705, "along_x_y_and_z_at_300_k_w_per_m_k": [0.738, 0.669, 0.709], "by_temperature_w_per_m_k": {"100 K": 0.389, "150 K": 0.531, "200 K": 0.618, "250 K": 0.671, "300 K": 0.705, "400 K": 0.744, "500 K": 0.765, "600 K": 0.776}, "notes_on_the_results": {"cautions": ["In this cell, halving or doubling the Gaussian changes the value at 100 K by 16%."]}}, "run_times": ["r²SCAN+rVV10 relaxation, perturbation theory and Allen–Feldman sums in our DFT code (109 atoms): 600 s on 16 vCPUs (AMD EPYC)."]}